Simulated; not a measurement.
{"formula": "SrBi(CO3)2", "space_group": "C2/c", "property": "magnetic ground state among collinear orders", "method": {"name": "r²SCAN", "program": "dft", "known_error": "On oxides and halides that come out as metals without a U in our tests, it told rightly whether a magnet has a net moment or is an antiferromagnet in 25 of 44, and gave moments to 32 of 38 that have no magnetic order. Its competing phases and elements may have used any of our builds. Put on one zero, their energies agreed within 0.13 meV per atom in nine of ten, but about one magnetic run in fifty ended in another state."}, "notes": ["The values leave out spin–orbit coupling."], "caution": "Some of these results are doubtful; see the notes after them.", "values": {"magnetic_order": "none", "kind_of_order_is_decided_in_this_method": true, "net_moment_μB_per_formula_unit": 0.0}, "structure": {"cell": {"a": 9.516, "b": 8.844, "c": 6.722, "beta": 107.8}, "sites": [["Sr", "4e", 0, 0.0764, 0.25], ["Bi", "4e", 0, 0.5336, 0.25], ["C", "8f", 0.2247, 0.1264, 0.6613], ["O", "8f", 0.1028, 0.1926, 0.6406], ["O", "8f", 0.1477, 0.3138, 0.2567], ["O", "8f", 0.221, -0.0127, 0.5952]], "relaxed_in": "r²SCAN", "starting_structure": "a calculated one from the Alexandria database"}, "ground_state": {"method": "r²SCAN", "program": "dft", "energy_above_hull_meV_per_atom": 87}, "notes_on_the_results": {"notes": ["No moments survive from a start with parallel spins.", "The ground state's bands, in r²SCAN, touch or overlap only slightly, and that functional can close a real gap."]}}